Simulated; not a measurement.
{"material": "amorphous SiO₂/largely crystalline HfO₂ with an oxide layer of 50% Lu and 50% P", "family": "dipole layers between amorphous silica and largely crystalline hafnia", "design": {"dopant": "P", "codopant": "Lu", "share": 50}, "added_cations_1e14_per_cm2": {"Lu": 3.63, "P": 3.63}, "method": "Learned potentials made this structure. NEP89 quenched the two films, and PET-MAD relaxed them, and then, with every mass set to 25 u, melted the middle of the stack at 5000 K, held it at 3200 K for 4.5 ps, cooled it to 1400 K in 9 ps and then to 100 K, and relaxed it. r²SCAN at 500 eV (PAW, Γ point, dipole correction) then relaxed it for up to 12 steps, towards 0.12 eV/Å. Atoms tagged 0 stayed where the potentials put them, and those tagged 2 moved as one body. The undoped stacks' and crystalline oxides' values were calculated beforehand in the DFT code, with the same PAW files. A threshold shift is the vacuum step of a blank, which is the same stack with a layer of HfO₂, less this stack's. In trials with P alone, no chain of bonds joined the silica to the hafnia in 3 of 16 cells. The shift of such a cell is that of two separate faces with the oxide between them, and not of a bonded gate stack.", "check_against_measurements": "This method missed its check: for six elements, differences between mean shifts were 0.32 V off, where 0.25 was allowed and predicting no change gives 0.44. That supports a large change's direction, and not its size. The other quantities are unchecked. No measured shift was compared for Lu. No measured shift was compared for P.", "limits": "There is no silicon channel, gate metal or fixed charge, and the layer was put at the interface by hand. The potentials have no explicit long-range electrostatics. PET-MAD's energies favour large dipoles more than r²SCAN's do, so it probably exaggerates differences between layers. The slab's free faces can set its gap. The melt's height is fixed by an assumed volume for each oxide, which the added thickness mostly repeats.", "note": "This is one small glass. Its step scatters from glass to glass by 0.6 to 1.2 V, depending on the layer, so only the mean of many is a prediction. A state's shares are as the DFT code divides it among the atoms, and another division would give other shares.", "zero_of_the_shifts": "The blank only adds HfO₂ to HfO₂, which should shift nothing, yet its vacuum step lies 0.26 ± 0.05 V from that of the stack with no layer, for an unknown cause. So the zero of these shifts is unsure by about that much, and those from the blank were mostly more negative than the measured ones.", "threshold_shift_of_all_cells_V": {"mean": -0.295, "standard_error": 0.094, "cells": 126, "mean_from_the_stack_with_no_layer": -0.034}, "r2SCAN": {"vacuum_step_hafnia_less_silica_eV": -0.504, "slab_gap_eV": 4.123, "highest_filled_state_shares": {"O": 0.95, "Si": 0.0, "Hf": 0.05, "P": 0.0, "Lu": 0.01}, "lowest_empty_state_shares": {"O": 0.4, "Si": 0.0, "Hf": 0.59, "P": 0.0, "Lu": 0.02}, "threshold_shift_V": -1.104, "largest_force_left_eV_per_angstrom": 0.045, "dopants": {"Lu": {"effective_coordination_number": 5.14, "oxygen_bond_angstrom": 2.186, "share_of_its_oxygens_on_Si": 0.18, "share_of_its_oxygens_on_Hf": 0.53}, "P": {"effective_coordination_number": 3.93, "oxygen_bond_angstrom": 1.536, "share_of_its_oxygens_on_Si": 0.38, "share_of_its_oxygens_on_Hf": 0.31}}, "Si_O_Si_bridges": 43, "oxygens_on_one_Si": 10, "O_O_bonds": 0}, "structure_from_the_learned_potentials": {"cell_angstrom": [10.5, 10.5, 30.0], "elements": "O O O Si O Si O Si O O O Si Si O Si O Si O O Si O O O Si Si O O O Si Si O Si O Si O Si O Si O Si O O Si O Si O O O O Si O O O O O O O O O O Si O Si O Si O O O O O Si O Hf Hf O Hf O O O O O O Hf O Hf Hf O Hf O Hf O O O O O Hf Hf Hf O O Hf O Hf O O O O Hf Hf O O O Hf O O O Hf O O Hf O O O Hf O O O O O O Hf O Hf O O O Hf O O Hf O O Hf O O O P O Lu O O O P Lu O O O O O P Lu O O P O O O Lu", "tags": "111010011010001111101001000000111001010101100100101101010011110010001110222112122122121111221112111212121121212122121122212221212111212212121221111111111111111111111111", "positions_angstrom": [[2.761, 5.694, 10.175], [3.77, 0.842, 15.228], [4.494, 0.527, 10.097], [3.048, 6.274, 8.71], [6.355, 6.505, 10.316], [3.704, 4.766, 6.245], [3.866, 1.414, 7.756], [3.365, 10.489, 11.108], [9.045, 8.81, 16.36], [5.513, 8.206, 5.63], [3.616, 7.77, 16.82], [8.765, 9.824, 6.563], [5.03, 0.634, 8.572], [2.208, 0.648, 5.806], [9.878, 8.171, 11.266], [10.23, 8.799, 12.73], [5.709, 7.517, 9.232], [7.006, 0.132, 11.911], [8.926, 1.801, 9.944], [8.962, 6.721, 6.754], [10.457, 6.699, 11.281], [8.94, 5.704, 8.034], [10.147, 10.12, 5.719], [10.104, 10.086, 13.641], [7.987, 1.631, 8.55], [7.657, 6.452, 5.784], [0.04, 3.918, 9.191], [5.44, 9.821, 7.681], [5.764, 9.775, 6.074], [8.961, 4.293, 8.83], [0.437, 0.718, 12.793], [6.905, 9.068, 11.428], [0.884, 1.214, 9.469], [3.611, 1.467, 6.155], [2.461, 5.691, 5.642], [4.576, 8.185, 12.898], [8.666, 0.412, 7.753], [7.98, 3.98, 13.549], [1.766, 6.825, 7.889], [0.986, 10.08, 9.39], [6.324, 6.992, 7.828], [7.873, 4.41, 10.07], [3.758, 5.407, 11.438], [6.371, 1.542, 8.622], [6.106, 6.777, 6.222], [7.773, 2.474, 12.898], [8.414, 3.063, 7.9], [5.112, 5.533, 5.819], [2.312, 9.674, 10.215], [1.471, 6.856, 6.28], [6.096, 8.924, 9.998], [10.331, 9.21, 10.076], [4.819, 0.511, 5.478], [4.093, 6.859, 12.124], [8.879, 8.308, 7.159], [5.091, 4.538, 11.039], [3.632, 4.993, 7.866], [3.628, 3.132, 5.833], [8.276, 8.302, 11.189], [9.525, 4.38, 13.583], [7.364, 0.972, 13.276], [6.156, 8.332, 12.657], [1.202, 9.896, 6.225], [1.726, 8.403, 5.745], [6.664, 5.064, 10.986], [1.096, 9.805, 7.829], [4.09, 7.516, 8.909], [7.354, 10.024, 5.746], [7.172, 4.992, 12.521], [2.777, 4.666, 12.445], [10.454, 2.415, 9.968], [10.402, 6.494, 6.012], [4.062, 9.389, 24.088], [9.318, 9.384, 24.1], [5.208, 0.636, 24.522], [8.007, 5.927, 20.268], [1.555, 3.912, 20.774], [0.282, 2.384, 22.703], [3.766, 5.962, 18.755], [5.534, 5.888, 22.702], [5.204, 4.139, 24.517], [1.722, 0.604, 20.906], [4.058, 5.886, 24.087], [8.064, 2.384, 22.517], [3.755, 6.221, 20.72], [1.399, 0.636, 22.985], [9.791, 1.965, 19.56], [7.78, 7.571, 17.422], [9.31, 4.398, 20.099], [3.16, 2.425, 20.358], [0.285, 9.386, 22.704], [8.06, 5.888, 22.516], [6.073, 7.503, 16.213], [9.719, 9.7, 20.023], [4.304, 0.761, 20.54], [1.394, 7.635, 22.981], [2.248, 7.338, 18.317], [3.396, 9.576, 20.528], [1.062, 5.612, 18.122], [2.768, 0.641, 24.46], [8.018, 4.239, 16.934], [10.461, 7.63, 24.515], [0.559, 0.338, 19.273], [5.204, 7.636, 24.518], [4.579, 7.998, 20.604], [7.188, 0.703, 20.742], [8.022, 0.636, 24.478], [7.981, 2.504, 20.234], [4.059, 2.386, 24.089], [7.063, 9.103, 18.428], [2.807, 5.883, 22.498], [1.349, 5.69, 14.524], [1.396, 4.134, 22.982], [2.813, 9.397, 22.5], [2.612, 1.308, 11.792], [5.539, 9.389, 22.708], [0.433, 3.77, 19.135], [6.818, 4.198, 20.782], [2.765, 4.137, 24.456], [9.316, 2.382, 24.099], [0.279, 5.883, 22.699], [7.041, 7.573, 20.969], [8.019, 7.637, 24.473], [6.65, 4.137, 22.999], [10.461, 4.133, 24.517], [7.226, 2.994, 18.405], [2.812, 2.384, 22.499], [8.64, 0.176, 13.934], [2.765, 7.638, 24.45], [9.905, 3.636, 17.163], [7.831, 9.309, 20.209], [1.703, 2.126, 18.739], [9.314, 5.882, 24.098], [4.312, 8.126, 14.492], [8.018, 4.135, 24.473], [8.068, 9.394, 22.517], [0.459, 5.197, 16.226], [10.466, 0.633, 24.52], [2.046, 7.293, 20.422], [6.654, 0.637, 23.002], [4.173, 2.614, 18.575], [5.538, 2.386, 22.709], [6.649, 7.637, 23.0], [4.498, 2.669, 13.526], [0.578, 2.807, 11.475], [3.872, 9.531, 12.295], [4.837, 1.83, 14.74], [2.03, 3.76, 16.261], [5.352, 4.249, 18.888], [0.421, 9.705, 14.985], [7.042, 5.644, 18.29], [4.424, 5.808, 15.43], [0.014, 9.185, 16.413], [0.636, 5.198, 12.586], [7.424, 3.938, 15.079], [2.253, 9.409, 18.867], [4.875, 2.856, 15.927], [0.849, 7.96, 16.797], [8.862, 7.292, 19.135], [1.384, 1.899, 12.526], [3.236, 4.287, 14.542], [0.293, 10.405, 17.278], [9.01, 5.965, 16.456], [4.623, 7.267, 15.793], [4.231, 4.175, 20.698], [1.632, 2.72, 13.718], [6.18, 1.02, 14.429], [3.014, 2.054, 16.948]]}, "structure_after_r2SCAN": {"cell_angstrom": [10.5, 10.5, 30.0], "elements": "O O O Si O Si O Si O O O Si Si O Si O Si O O Si O O O Si Si O O O Si Si O Si O Si O Si O Si O Si O O Si O Si O O O O Si O O O O O O O O O O Si O Si O Si O O O O O Si O Hf Hf O Hf O O O O O O Hf O Hf Hf O Hf O Hf O O O O O Hf Hf Hf O O Hf O Hf O O O O Hf Hf O O O Hf O O O Hf O O Hf O O O Hf O O O O O O Hf O Hf O O O Hf O O Hf O O Hf O O O P O Lu O O O P Lu O O O O O P Lu O O P O O O Lu", "tags": "111010011010001111101001000000111001010101100100101101010011110010001110222112122122121111221112111212121121212122121122212221212111212212121221111111111111111111111111", "positions_angstrom": [[2.751, 5.674, 10.161], [3.823, 0.682, 15.047], [4.512, 0.491, 10.09], [3.048, 6.274, 8.71], [6.33, 6.463, 10.304], [3.704, 4.766, 6.245], [3.866, 1.414, 7.756], [3.378, 10.435, 11.083], [9.123, 8.632, 16.166], [5.513, 8.206, 5.63], [3.719, 7.666, 16.76], [8.765, 9.824, 6.563], [5.03, 0.634, 8.572], [2.208, 0.648, 5.806], [9.883, 8.098, 11.182], [10.209, 8.693, 12.66], [5.706, 7.492, 9.231], [7.105, 0.05, 11.828], [8.929, 1.796, 9.94], [8.962, 6.721, 6.754], [10.494, 6.64, 11.149], [8.94, 5.704, 8.034], [10.147, 10.12, 5.719], [10.144, 9.995, 13.554], [7.987, 1.631, 8.55], [7.657, 6.452, 5.784], [0.04, 3.918, 9.191], [5.44, 9.821, 7.681], [5.764, 9.775, 6.074], [8.961, 4.293, 8.83], [0.455, 0.61, 12.658], [6.946, 8.99, 11.378], [0.882, 1.208, 9.447], [3.611, 1.467, 6.155], [2.461, 5.691, 5.642], [4.603, 8.107, 12.841], [8.666, 0.412, 7.753], [8.0, 3.898, 13.456], [1.766, 6.825, 7.889], [0.982, 10.074, 9.386], [6.324, 6.992, 7.828], [7.876, 4.395, 10.058], [3.769, 5.325, 11.389], [6.371, 1.542, 8.622], [6.106, 6.777, 6.222], [7.835, 2.399, 12.785], [8.414, 3.063, 7.9], [5.112, 5.533, 5.819], [2.311, 9.647, 10.185], [1.471, 6.856, 6.28], [6.111, 8.895, 9.966], [10.318, 9.2, 10.043], [4.819, 0.511, 5.478], [4.123, 6.761, 12.096], [8.879, 8.308, 7.159], [5.088, 4.463, 10.941], [3.632, 4.993, 7.866], [3.628, 3.132, 5.833], [8.282, 8.177, 11.093], [9.534, 4.34, 13.447], [7.438, 0.9, 13.188], [6.182, 8.271, 12.602], [1.202, 9.896, 6.225], [1.726, 8.403, 5.745], [6.645, 5.017, 10.954], [1.096, 9.805, 7.829], [4.09, 7.516, 8.909], [7.354, 10.024, 5.746], [7.128, 4.92, 12.493], [2.804, 4.534, 12.365], [10.456, 2.406, 9.954], [10.402, 6.494, 6.012], [4.139, 9.22, 23.927], [9.396, 9.215, 23.939], [5.286, 0.467, 24.361], [8.083, 5.762, 20.114], [1.628, 3.746, 20.612], [0.36, 2.215, 22.543], [3.796, 5.776, 18.604], [5.611, 5.719, 22.542], [5.282, 3.97, 24.356], [1.794, 0.441, 20.751], [4.135, 5.716, 23.927], [8.142, 2.215, 22.356], [3.812, 6.052, 20.56], [1.477, 0.467, 22.825], [9.863, 1.809, 19.41], [7.848, 7.418, 17.268], [9.385, 4.238, 19.943], [3.226, 2.257, 20.207], [0.362, 9.217, 22.544], [8.137, 5.719, 22.356], [6.146, 7.37, 16.059], [9.801, 9.527, 19.884], [4.376, 0.596, 20.398], [1.472, 7.466, 22.821], [2.295, 7.184, 18.187], [3.457, 9.419, 20.373], [1.1, 5.471, 17.991], [2.846, 0.472, 24.3], [8.089, 4.088, 16.826], [10.539, 7.461, 24.354], [0.62, 0.174, 19.132], [5.281, 7.467, 24.358], [4.631, 7.834, 20.428], [7.277, 0.53, 20.58], [8.1, 0.467, 24.318], [8.054, 2.333, 20.081], [4.136, 2.216, 23.929], [7.156, 8.962, 18.26], [2.885, 5.714, 22.338], [1.416, 5.566, 14.426], [1.473, 3.965, 22.822], [2.89, 9.228, 22.339], [2.631, 1.261, 11.739], [5.617, 9.22, 22.548], [0.501, 3.598, 18.986], [6.891, 4.036, 20.621], [2.842, 3.968, 24.295], [9.394, 2.213, 23.939], [0.357, 5.714, 22.539], [7.104, 7.401, 20.806], [8.096, 7.468, 24.312], [6.727, 3.968, 22.838], [10.539, 3.964, 24.357], [7.294, 2.829, 18.262], [2.889, 2.215, 22.338], [8.703, 0.12, 13.882], [2.843, 7.469, 24.29], [9.965, 3.474, 17.017], [7.909, 9.131, 20.049], [1.771, 1.957, 18.589], [9.391, 5.713, 23.938], [4.336, 8.058, 14.429], [8.096, 3.966, 24.312], [8.146, 9.225, 22.357], [0.514, 5.046, 16.111], [10.543, 0.464, 24.359], [2.099, 7.13, 20.285], [6.731, 0.468, 22.842], [4.244, 2.432, 18.421], [5.616, 2.217, 22.548], [6.726, 7.468, 22.839], [4.533, 2.522, 13.355], [0.597, 2.765, 11.458], [3.884, 9.441, 12.233], [4.864, 1.696, 14.576], [2.096, 3.623, 16.177], [5.42, 4.072, 18.741], [0.514, 9.601, 14.858], [7.099, 5.501, 18.144], [4.441, 5.72, 15.3], [0.08, 9.035, 16.265], [0.678, 5.15, 12.493], [7.461, 3.804, 14.982], [2.295, 9.252, 18.72], [4.871, 2.736, 15.75], [0.934, 7.822, 16.64], [8.935, 7.138, 18.981], [1.395, 1.813, 12.479], [3.289, 4.148, 14.461], [0.311, 10.249, 17.148], [9.074, 5.809, 16.33], [4.68, 7.164, 15.693], [4.302, 4.003, 20.546], [1.635, 2.58, 13.708], [6.234, 0.92, 14.309], [3.062, 1.865, 16.812]]}, "run_times": ["melt and quench of 2 cells with the learned potential PET-MAD, 64 runs (168 atoms): 2,691 to 5,800 s each on 4 vCPUs (AMD EPYC, Intel Xeon).", "r²SCAN relaxation, 128 runs (168 atoms): 142 to 1,393 s each on 16 vCPUs (AMD EPYC, Intel Xeon).", "HSE06 single point, 4 runs (168 atoms): 432 to 876 s each on 16 vCPUs (AMD EPYC, Intel Xeon)."]}